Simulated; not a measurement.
{"formula": "Mg3Pd13", "space_group": "Amm2", "property": "electric field gradients and quadrupole couplings", "method": {"name": "r²SCAN", "program": "our DFT code", "known_error": "In our tests on 74 crystals, 83 quadrupole couplings of various elements lay typically 10% from the measured ones, and within 25% four times in five, though small ones can be far off."}, "notes": ["The gradients are for atoms at rest. Vzz is the tensor's principal value of largest size. A coupling is the size of eQVzz/h, for the isotope's tabulated quadrupole moment Q (Stone, IAEA, INDC(NDS)-0833, 2021). A site's number counts its element's sites in the structure's order."], "caution": "Some of these results are doubtful; see the notes after them.", "values": {"sites": {"Mg1": {"Vzz_1e21_V_per_m2": 0.35, "asymmetry": 0.14, "Vzz_axis": "along c", "isotope": "25Mg", "quadrupole_coupling_size_MHz": 1.67, "highest_NQR_line_MHz": 0.5}, "Mg2": {"Vzz_1e21_V_per_m2": 0.33, "asymmetry": 0.53, "Vzz_axis": "at 32° to its shortest bond (to Pd)", "isotope": "25Mg", "quadrupole_coupling_size_MHz": 1.58, "highest_NQR_line_MHz": 0.452}, "Pd1": {"Vzz_1e21_V_per_m2": 1.87, "asymmetry": 0.78, "isotope": "105Pd", "quadrupole_coupling_size_MHz": 29.8, "highest_NQR_line_MHz": 8.17}, "Pd2": {"Vzz_1e21_V_per_m2": 1.89, "asymmetry": 0.93, "isotope": "105Pd", "quadrupole_coupling_size_MHz": 30.2, "highest_NQR_line_MHz": 8.09}, "Pd3": {"Vzz_1e21_V_per_m2": 2.75, "asymmetry": 0.7, "isotope": "105Pd", "quadrupole_coupling_size_MHz": 43.9, "highest_NQR_line_MHz": 12.2}, "Pd4": {"Vzz_1e21_V_per_m2": -1.31, "asymmetry": 0.97, "isotope": "105Pd", "quadrupole_coupling_size_MHz": 20.9, "highest_NQR_line_MHz": 5.57}, "Pd5": {"Vzz_1e21_V_per_m2": 3.44, "asymmetry": 0.33, "isotope": "105Pd", "quadrupole_coupling_size_MHz": 54.8, "highest_NQR_line_MHz": 16.1}, "Pd6": {"Vzz_1e21_V_per_m2": 0.96, "asymmetry": 0.91, "isotope": "105Pd", "quadrupole_coupling_size_MHz": 15.3, "highest_NQR_line_MHz": 4.1}, "Pd7": {"Vzz_1e21_V_per_m2": 3.07, "asymmetry": 0.33, "isotope": "105Pd", "quadrupole_coupling_size_MHz": 49.0, "highest_NQR_line_MHz": 14.4}}}, "structure": {"cell": {"a": 7.976, "b": 7.718, "c": 7.856}, "sites": [["Mg", "2a", 0, 0, 0], ["Mg", "4c", 0.2593, 0, 0.2828], ["Pd", "2a", 0, 0, 0.5267], ["Pd", "2b", 0.5, 0, 0.0217], ["Pd", "2b", 0.5, 0, 0.525], ["Pd", "4c", 0.2479, 0, 0.7702], ["Pd", "4d", 0, 0.2364, 0.2666], ["Pd", "4e", 0.5, 0.2493, 0.773], ["Pd", "8f", 0.248, 0.245, 0.0243]], "relaxed_in": "r²SCAN", "starting_structure": "a calculated one from the Alexandria database"}, "ground_state": {"method": "r²SCAN", "program": "our DFT code", "energy_above_hull_meV_per_atom": 15, "magnetic_order": "none"}, "notes_on_the_results": {"notes": ["The gradient at Pd1, Pd2, Pd3, Pd4, Pd5, Pd6 and Pd7 is what is left of large parts that cancel. In our repeats of gradients over 0.3 × 10²¹ V/m² that passed our other checks, our DFT code's and VASP's sizes differed by over a quarter at 3 of 36 sites of Pd and 12 of 55 of Pt.", "At Pd1, Pd2, Pd3, Pd4, Pd5, Pd6 and Pd7, a coarser mesh of k-points may change the gradient by up to a quarter, or by 0.04 × 10²¹ V/m² where it is small.", "Where the asymmetry is near 1, Vzz's sign and axis say little."]}, "run_times": {"this_property": ["Our DFT code, r²SCAN single point with electric field gradients, 2 runs (16 atoms): 29 s (392 k-points) and 49 s (784 k-points) on 16 vCPUs (AMD EPYC)."]}}